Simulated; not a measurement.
{"formula": "Ba4Ge2Bi5", "space_group": "P2/m", "property": "orbital make-up of the electronic states", "method": {"name": "r²SCAN+rVV10, with Löwdin's projections of the states", "program": "our DFT code", "known_error": "In our tests on 61 crystals, our DFT code and VASP agreed within 0.05 eV on a centre and 1 point on a share nine times in ten, but another choice of orbitals often changes a share by 10 to 60% of itself, and typically moves a centre by 0.1 eV, or by 0.3 for an early metal's d and 0.7 for a metal's p."}, "notes": ["Our DFT code projects the states on free atoms' orbitals, made orthogonal by Löwdin's method, and our own script averages over energy, so counts and shares are approximate.", "A shell's centre is the mean energy of the middle 80% of its filled states, over all its element's atoms, and its marks are the means around their 10% and 90% points. Its count includes its share of the bonds, so a formally empty shell has one too.", "Energies are from the Fermi level, and states are counted down to −17 eV. A shell may have gaps between its marks, so its centre is a mean and needn't be a level. Weight in a distant band can pull a mark far out, and the centre too.", "Densities of states are of both spins, and are converged to about 5%, except beside narrow peaks and in dips. Those at the Fermi level are averaged over about 0.1 eV, so beside a steep edge they take in its tail.", "The rest of the states lies in shells that aren't named, such as most elements' outer s, or in no orbital, as between the atoms. Most metals' empty p shells aren't projected on, so their neighbours' counts and shares take in part of that weight.", "The empty d shell of Ba is projected on for the shares, and not for the counts.", "The d shell of Ba is wide enough to take in part of the neighbours' states, so its weight at the Fermi level can be too high.", "These states are calculated without spin–orbit coupling, which would split Ba 5p and Bi 6p."], "values": {"filled_shells": {"Ba 5p": {"electrons_per_atom": 6.0, "centre_eV": -13.87, "lower_mark_eV": -14.1, "upper_mark_eV": -13.4}, "Ge 4s": {"electrons_per_atom": 1.6, "centre_eV": -8.14, "lower_mark_eV": -10.9, "upper_mark_eV": -4.2}, "Ge 4p": {"electrons_per_atom": 3.2, "centre_eV": -2.37, "lower_mark_eV": null, "upper_mark_eV": -0.5}, "Bi 6s": {"electrons_per_atom": 1.8, "centre_eV": -10.7, "lower_mark_eV": -12.0, "upper_mark_eV": -7.4}, "Bi 6p": {"electrons_per_atom": 3.8, "centre_eV": -2.2, "lower_mark_eV": -5.3, "upper_mark_eV": -0.6}}, "states_at_the_fermi_level_per_eV_per_atom": 0.43, "mean_states_per_eV_per_atom_in_ranges_from_the_fermi_level": {"−1.5 to 0 eV": 0.54, "−0.3 to 0 eV": 0.48, "0 to 0.3 eV": 0.4, "0 to 1.5 eV": 0.41}, "shares_at_the_fermi_level_percent": {"Bi 6p": 49, "Ba 5d": 23, "Ge 4p": 16, "Ge 4s": 4, "Bi 6s": 3, "the rest": 4}, "states_at_the_fermi_level_per_eV_per_atom_of_its_element": {"Ba 5d": 0.27, "Ge 4s": 0.087, "Ge 4p": 0.39, "Bi 6s": 0.032, "Bi 6p": 0.47}}, "structure": {"cell": {"a": 8.042, "b": 5.051, "c": 9.662, "beta": 95.95}, "sites": [["Ba", "2m", 0.2597, 0, 0.5971], ["Ba", "2m", 0.2813, 0, 0.134], ["Ge", "2n", 0.4282, 0.5, 0.3785], ["Bi", "1b", 0, 0.5, 0], ["Bi", "2n", 0.0706, 0.5, 0.3431], ["Bi", "2n", 0.3642, 0.5, 0.8699]], "relaxed_in": "r²SCAN+rVV10", "starting_structure": "a calculated one from the Alexandria database"}, "ground_state": {"method": "r²SCAN+rVV10", "program": "our DFT code", "energy_above_hull_meV_per_atom": 56, "magnetic_order": "none"}, "notes_on_the_results": {"notes": ["Part of Ge 4p lies far down, among the s bands, which pull its lower mark down to −7.6 eV, so that isn't given as a value.", "Within 1.5 eV of the Fermi level the density of states, per eV and atom and averaged over about 0.1 eV, is highest (0.70) at the lower end of that range. Within 1.5 eV of the Fermi level it is lowest (0.37) at +0.85 eV."]}, "run_times": {"this_property": ["Our DFT code, r²SCAN+rVV10 single point with density of states, 2 runs (11 atoms, 140 k-points, 819-point k-mesh for the density of states): 51 to 54 s each on 16 vCPUs (AMD EPYC).", "Of these, the runs added for the analysis of the shells (methods run: r²SCAN+rVV10) used 14 vCPU-minutes.", "Of these, the runs added for the analysis of the Fermi level (methods run: r²SCAN+rVV10) used 14 vCPU-minutes.", "A calculation may also rest on runs that weren't added for it."]}}